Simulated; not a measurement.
{"formula": "Hf3Zr2Si4", "space_group": "P2_1/c", "property": "relaxed structure and formation energy", "method": {"name": "r²SCAN", "program": "dft", "known_error": "On alloys and other crystals with few anions or none in our tests, it missed measured formation enthalpies by 0.05 eV per atom and volumes by 1.5% on average. Its competing phases and elements may have used any of our builds. Put on one zero, their energies agreed within 0.13 meV per atom in nine of ten, but about one magnetic run in fifty ended in another state."}, "notes": ["A learned potential took the relaxation's first steps, and DFT finished it. No distortion of lower symmetry was looked for, except any that an order of spins or orbitals brings, so the crystal may be unstable against one.", "The values with spin–orbit coupling rest on a further run, with no atom moved. All the others leave it out.", "The hull is built from a list of measured and predicted phases of these elements, in the same method. Most of those were relaxed by a learned potential and then loosely by DFT, which in a few left the potential's cell as it was.", "In our tests the cohesive energies of 22 transition metals missed by 0.4 eV per atom on average, and a compound carries its elements' errors in proportion.", "The states at the Fermi level are averaged over about 0.1 eV.", "A label such as Hf1 counts that element's sites, in the structure's order.", "The formation energy is relative to hcp Hf, ω-Zr (lower in r²SCAN than its usual form) and diamond Si.", "Our list of phases has no other structure of this formula, so none was compared."], "values": {"formation_energy_eV_per_atom": -0.917, "energy_above_hull_meV_per_atom": 0, "cohesive_energy_eV_per_atom": 6.38, "band_gap_eV": 0.0, "states_at_fermi_level_per_eV_per_atom": 0.49, "unenhanced_sommerfeld_coefficient_mJ_per_K2_per_mol_of_atoms": 1.14, "density_g_per_cm3": 8.52, "volume_Å3_per_atom": 17.97, "magnetic_order": "none", "formation_energy_with_spin_orbit_eV_per_atom": -0.919, "band_gap_with_spin_orbit_eV": 0.0, "states_at_fermi_level_with_spin_orbit_per_eV_per_atom": 0.49, "dimensions_of_bonding": 3, "is_polar": false, "nearest_neighbours_Å": {"Si–Si": 2.45, "Hf–Si": 2.62, "Zr–Si": 2.77}, "neighbours": {"Hf1": "6 Si (2 at 2.72, 2 at 2.79 and 2 at 2.83 Å), 4 Hf (2 at 3.05 and 2 at 3.08 Å) and 4 Zr at 3.30 Å", "Hf2": "6 Si at 2.62 to 2.75 Å, 4 Hf (1 at 3.05, 1 at 3.08 and 2 at 3.56 Å) and 6 Zr at 3.34 to 3.75 Å", "Zr": "7 Si at 2.77 to 3.13 Å, 8 Hf at 3.30 to 3.75 Å and 3 Zr (1 at 3.57 and 2 at 3.58 Å)", "Si1": "1 Si at 2.45 Å, 5 Hf at 2.65 to 2.79 Å and 3 Zr (1 at 2.81, 1 at 2.83 and 1 at 3.03 Å)", "Si2": "1 Si at 2.52 Å, 4 Hf at 2.62 to 2.83 Å and 4 Zr at 2.77 to 3.13 Å"}, "lowest_mixture_of_other_formulas": [{"formula": "Hf3Si2", "space_group": "P4/mbm", "share_of_atoms": 0.556, "formation_energy_eV_per_atom": -0.843, "structure_is_from": "the Materials Project"}, {"formula": "ZrSi", "space_group": "Cmcm", "share_of_atoms": 0.444, "formation_energy_eV_per_atom": -0.98, "structure_is_from": "the Materials Project"}], "energy_above_that_mixture_meV_per_atom": -13}, "structure": {"cell": {"a": 7.054, "b": 7.065, "c": 6.84, "beta": 108.41}, "sites": [["Hf", "2a", 0, 0, 0], ["Hf", "4e", 0.252, 0.1804, 0.7539], ["Zr", "4e", 0.3074, 0.6744, 0.9306], ["Si", "4e", 0.0134, 0.6243, 0.1284], ["Si", "4e", 0.4214, 0.0286, 0.1395]], "relaxed_in": "r²SCAN", "before_relaxation": {"source": "a calculated one from the Alexandria database", "space_group": "P2_1/c", "cell": {"a": 7.084, "b": 7.089, "c": 6.859, "beta": 108.52}, "sites": [["Hf", "2a", 0, 0, 0], ["Hf", "4e", 0.2519, 0.1803, 0.7543], ["Zr", "4e", 0.3079, 0.6741, 0.9314], ["Si", "4e", 0.0146, 0.625, 0.1288], ["Si", "4e", 0.4214, 0.0285, 0.1408]]}}, "notes_on_the_results": {"notes": ["The relaxed crystal is itself among the listed phases, one from Alexandria.", "No lower state came from starting with parallel or opposed spins."]}, "run_times": {"relaxation_and_ground_state": ["The learned potential PET-MAD, first guess at the structure, which DFT may not use (18 atoms): 11 s on 4 vCPUs (AMD EPYC).", "r²SCAN single point, 12 runs: from 24 s (18 atoms, 5×5×5 k-mesh, light settings) to 3.2 min (36 atoms, 60 k-points, spin-polarised, light settings) on 4 vCPUs, summing to 13 min.", "r²SCAN relaxation (18 atoms, 126 k-points, 4 steps): 34 s on 4 vCPUs (AMD EPYC 9R45).", "r²SCAN single point with band energies (18 atoms, 144 k-points, bands at 222 k-points): 4 s on one H100 GPU.", "r²SCAN single point with density of states (18 atoms, 60 k-points, 480-point k-mesh for the density of states): 24 s on 16 vCPUs (Intel Xeon).", "r²SCAN+SOC single point with density of states (18 atoms, 60 k-points, 480-point k-mesh for the density of states): 1.8 min on 16 vCPUs (AMD EPYC).", "Together these used 90 vCPU-minutes and 4 s of an H100."]}}